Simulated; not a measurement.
{"formula": "SrLaMgNbO6", "space_group": "I-4", "property": "Seebeck coefficient against doping and temperature", "of": {"carriers": "holes"}, "method": {"name": "Boltzmann equation at a constant relaxation time, on HSE06's bands with spin–orbit coupling, as our own script fitted them to its levels and r²SCAN's", "program": "The DFT code and BoltzTraP2 26.3.1", "known_error": "In our only tests with gaps over 1 eV in r²SCAN, on three oxides and TiCoSb, whose gaps reach 2.2 eV, it fell short of all 14 measured coefficients, typically by a third."}, "notes": ["BoltzTraP2 interpolated the bands from 185 k-points that symmetry leaves distinct, and misses further points near the edges by about 2 meV.", "Each mass is that of one parabolic band with as many holes and the same conductivity or Seebeck coefficient.", "The values without an axis are for grains of all orientations side by side.", "While one sign of carrier conducts, the coefficient depends on how the relaxation time changes with energy, and not on its length. The second set of values has scattering in proportion to the density of states, which in doped crystals missed measurements by more, nearly always falling short, and sometimes had the wrong sign.", "Doping only moves the Fermi level in the static crystal's bands, which is crude at 10²¹ per cm³. Phonon drag and polarons are left out, and whether the crystal can be so doped or so heated isn't calculated.", "The remaining notes are on the crystal's structure and ground state.", "In a wide-gap oxide of Ti, V, Nb, Ta, Mo or W, the gap in r²SCAN is typically 0 to 15% below the measured edge of absorption, by our tests."], "caution": "Some of these results are doubtful; see the notes after them.", "values": {"net_doping_per_cm3": [1e+18, 1e+19, 1e+20, 1e+21], "seebeck_coefficient_microvolt_per_K": {"300 K": [721, 523, 329, 156], "600 K": [815, 617, 419, 226], "900 K": [863, 664, 466, 270]}, "seebeck_coefficient_with_scattering_by_density_of_states_microvolt_per_K": {"300 K": [605, 408, 220, 84], "600 K": [737, 539, 342, 160], "900 K": [804, 606, 408, 217]}, "seebeck_coefficient_by_axis_microvolt_per_K": {"a": {"300 K": [708, 510, 316, 145], "600 K": [808, 610, 413, 222], "900 K": [863, 665, 467, 272]}, "c": {"300 K": [749, 550, 356, 174], "600 K": [826, 628, 430, 234], "900 K": [862, 664, 466, 268]}}, "conductivity_over_relaxation_time_1e18_per_ohm_m_s": {"300 K": [0.011, 0.11, 1.1, 9.7], "600 K": [0.0078, 0.078, 0.77, 7.2], "900 K": [0.0058, 0.058, 0.58, 5.5]}, "conductivity_over_relaxation_time_by_axis_1e18_per_ohm_m_s": {"a": {"300 K": [0.011, 0.11, 1.1, 9.2], "600 K": [0.0072, 0.072, 0.71, 6.5], "900 K": [0.0053, 0.053, 0.53, 5.0]}, "c": {"300 K": [0.011, 0.11, 1.1, 11], "600 K": [0.0089, 0.089, 0.88, 8.5], "900 K": [0.0069, 0.069, 0.68, 6.6]}}, "fermi_level_below_the_valence_band_top_eV": {"300 K": [-0.14, -0.08, -0.02, 0.06], "600 K": [-0.36, -0.24, -0.12, 0.0], "900 K": [-0.61, -0.43, -0.25, -0.06]}, "conductivity_mass_in_electron_masses": {"300 K": [2.5, 2.5, 2.5, 2.9], "600 K": [3.6, 3.6, 3.7, 3.9], "900 K": [4.8, 4.8, 4.8, 5.1]}, "seebeck_mass_in_electron_masses": {"300 K": [5.8, 5.9, 6.0, 6.5], "600 K": [6.0, 6.1, 6.1, 6.0], "900 K": [5.8, 5.8, 5.8, 5.8]}, "highest_power_factor_over_relaxation_time_1e10_W_per_m_K2_s": {"300 K": 24, "600 K": 37, "900 K": 41}, "doping_at_that_power_factor_per_cm3": {"300 K": 1e+21, "600 K": 1e+21, "900 K": 1e+21}, "seebeck_coefficient_at_that_power_factor_microvolt_per_K": {"300 K": 156, "600 K": 226, "900 K": 270}, "gap_of_these_bands_eV": 5.15}, "structure": {"cell": {"a": 5.595, "c": 8.054}, "sites": [["Sr", "2a", 0, 0, 0], ["La", "2b", 0, 0, 0.5], ["Mg", "2c", 0, 0.5, 0.25], ["Nb", "2d", 0, 0.5, 0.75], ["O", "4f", 0, 0.5, 0.5041], ["O", "8g", 0.1883, 0.1996, 0.7405]], "relaxed_in": "r²SCAN", "starting_structure": "a calculated one from the Alexandria database"}, "ground_state": {"method": "r²SCAN", "program": "dft", "energy_above_hull_meV_per_atom": 1, "magnetic_order": "none"}, "notes_on_the_results": {"notes": ["The bands are r²SCAN's, corrected by a fit to HSE06's own levels at 44 k-points. Near the edges the fit misses a point that is left out of it by about 8 meV, on average.", "The bands have a gap of 5.15 eV, against a gap of 4.03 eV in r²SCAN with spin–orbit coupling. HSE06 places f bands only roughly, so these results would be unreliable if the narrow f bands of La lay near a band edge, which this calculation doesn't tell.", "Within 0.3 eV of their top, the valence bands have maxima at Γ (one valley, shared by 2 bands), at the zone-boundary point k = (0.5, 0.5, 0) (2 valleys, 0.04 eV lower), at a point near k = (0.14, 0.09, 1) (one valley, in one spin–orbit branch, 0.15 eV lower), at the zone-boundary point k = (0, 0, 1) (one valley, in one spin–orbit branch, 0.16 eV lower) and further off at other points. Here k is in the reciprocal axes of the conventional cell. Valleys with a barrier of under 15 meV between them count as one. Where the coupling parts the spins, a valley that is named for a point may lie beside it.", "The highest power factor is sought among the dopings of 10¹⁷ to 10²¹ per cm³ that give the coefficient the carriers' own sign, and leave the Fermi level within 0.5 eV of the gap. At 300, 600 and 900 K it is still rising at one of those limits."]}, "run_times": {"this_property": ["r²SCAN+SOC single point with band energies, 3 runs (10 atoms, 4×4×4 k-mesh): from 8 s (bands at 27 k-points) to 29 s (bands at 139 k-points) on 16 vCPUs, summing to 55 s.", "r²SCAN+SOC single point with band energies, 2 runs (10 atoms, 4×4×4 k-mesh): 17 s (bands at 3 k-points) and 19 s (bands at 14 k-points) on 4 vCPUs (Intel Xeon).", "Gaussian-process model of a hybrid's correction to the bands, 3 runs: 2 to 3 s each on 4 vCPUs (AMD EPYC), summing to 7 s.", "HSE06+SOC single point with band energies, 2 runs (10 atoms, 4×4×4 k-mesh, light settings): 57 s (bands at 18 k-points) and 3.2 min (bands at 12 k-points) on 16 vCPUs.", "BoltzTraP2, band interpolation and Boltzmann transport (10 atoms, 24 bands, 185 irreducible k-points): 12 s on 4 vCPUs (AMD EPYC).", "BoltzTraP2, band interpolation and search for valleys (10 atoms, 24 bands, 185 irreducible k-points): 5 s on 4 vCPUs (AMD EPYC).", "Together these used 85 vCPU-minutes."]}}